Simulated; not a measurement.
{"formula": "V5As3", "space_group": "I4/mcm", "property": "Bader charges", "method": {"name": "r²SCAN, with Bader's analysis of the density", "program": "our DFT code", "known_error": "In our tests on over 100 crystals, our DFT code's and VASP's mean charges of an element differed by 0.01 e in the median, and by about 0.3 e at most, in perchlorates, where our DFT code's match a calculation with all the electrons."}, "notes": ["Sites are numbered by element in the order of the structure's list, and are given only where an element's atoms differ by 0.05 e or more.", "A Bader charge is not an oxidation state: in a salt it's usually smaller, and in an alloy it also counts how the atoms share the space.", "Our own script averages the atoms' charges, and gives any maximum of the density on a bond between two like atoms of a non-metal or metalloid to those atoms.", "Electrons between the atoms, as in an electride, count as an atom's unless the density has a maximum there.", "The remaining notes are on the crystal's structure and ground state.", "A real form can lie above another if it is made at high pressure or temperature. DFT can also misrank two forms, as r²SCAN puts rutile above anatase, and hcp Co above bcc.", "r²SCAN can give a metal moments that are too large, or that the real one lacks, and can choose the wrong order."], "caution": "The crystal's structure or ground state is in some doubt; see the notes after the results.", "structure": {"cell": {"a": 9.513, "c": 4.906}, "sites": [["V", "4b", 0, 0.5, 0.25], ["V", "16k", 0.0801, 0.2272, 0], ["As", "4a", 0, 0, 0.25], ["As", "8h", 0.1625, 0.6625, 0]], "relaxed_in": "r²SCAN", "starting_structure": "a calculated one from the Materials Project"}, "values": {"mean_charges_e": {"V": 0.82, "As": -1.37}, "charges_of_unlike_sites_e": {"V1": 0.7, "V2": 0.86, "As1": -1.17, "As2": -1.48}, "mean_basin_volumes_Å3": {"V": 10.9, "As": 18.9}}, "ground_state": {"method": "r²SCAN", "program": "our DFT code", "energy_above_hull_meV_per_atom": 99, "magnetic_order": "antiferromagnetic"}, "notes_on_the_results": {"notes": ["The remaining notes are on the crystal's structure and ground state.", "Another structure of this formula, one from the Materials Project in space group Pnma, lies 74 meV per atom below the crystal."]}, "run_times": {"this_property": ["Our DFT code, r²SCAN single point with Bader charges (16 atoms, 384 k-points, spin-polarised): 87 s on 16 vCPUs (AMD EPYC)."]}}